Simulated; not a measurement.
{"formula": "Be5Te3Se2", "space_group": "I-4m2", "property": "point defect", "of": {"defect": "interstitial Se"}, "method": {"name": "HSE06 supercell at one k-point, with the atoms held where r²SCAN left them after a search in PBEsol, and corrected for its size", "program": "VASP 6.6.1, with our DFT code for the band gap and the permittivities, and pydefect 0.10.1 for the correction"}, "notes": ["Charges from +2 to −2 were calculated, in a supercell of 90 atoms whose images lie 11.6 Å apart. There, at one mean-value k-point, away from Γ, VASP relaxed 16 defect structures with PBEsol, and then, with r²SCAN, the best at each charge that the defect held. A relaxation stops, often at its first step in the second functional, once it is predicted to gain under 4 meV more in the first or 8 meV in the second, and that gain is counted. One that runs out of steps may have up to 50 meV left. The size correction (after Kumagai and Oba) uses a static permittivity of 8.0 to 8.2 by axis.", "Only its likeliest places were calculated, so a lower one may have been missed. Only the nearest neighbours are listed, so longer bonds may be left out.", "The remaining notes are on the crystal's structure and ground state.", "The gap in r²SCAN is typically 20 to 30% too narrow, by our tests.", "With spin–orbit coupling a gap in r²SCAN is usually too narrow, so it needn't be nearer the real one than the gap without."], "caution": "Some of these results are doubtful; see the notes after them.", "values": {"host_band_gap_eV": 2.66, "stable_charges": [0, -2], "transition_levels": [{"charges": "0/-2", "above_valence_band_eV": 2.5, "below_conduction_band_eV": 0.15}]}, "structure": {"cell": {"a": 3.871, "c": 27.197}, "sites": [["Be", "2a", 0, 0, 0], ["Be", "4e", 0, 0, 0.1968], ["Be", "4e", 0, 0, 0.4098], ["Te", "2c", 0, 0.5, 0.25], ["Te", "4f", 0, 0.5, 0.6437], ["Se", "4f", 0, 0.5, 0.0451]], "relaxed_in": "r²SCAN", "starting_structure": "a calculated one, made by putting other elements into a structure from the Materials Project or the Crystallography Open Database and relaxing it with the learned potential PET-OMat"}, "ground_state": {"method": "r²SCAN", "program": "our DFT code", "energy_above_hull_meV_per_atom": 34, "magnetic_order": "none"}, "notes_on_the_results": {"notes": ["VASP then ran HSE06 on six of the defect's structures and on the perfect cell, with the atoms held. Those are the states that were stable in r²SCAN or might become so, and the hybrid hasn't tested any other charge. The valence-band top is the perfect cell's highest level, moved by r²SCAN's step from its k-point to the true top, and the gap of 2.7 eV is HSE06's by our DFT code. These values leave out spin–orbit coupling, which narrows the ground state's gap by 0.27 eV.", "As the Fermi level rises through the gap, the defect's charge goes from 0 to −2. (0/−2) lies 2.50 eV above the valence-band top and 0.15 eV below the conduction-band bottom. It takes more than one electron at once (negative U), and there the charge −1 lies 0.20 eV higher. No positive state was found to be stable in the gap (though the crossing (+2/0) lies only 0.15 eV inside the valence band).", "Counting from the valence-band top, the study from r²SCAN's energies, in the same gap, has (0/−2) at 2.52 eV.", "At a charge of −2, it has 4 Be at 2.15 to 2.18 Å. At a charge of 0, it has 2 Be at 2.12 to 2.22 Å and 1 Se at 2.27 Å, and one Se atom has moved 1.2 Å away from it.", "That near the conduction-band bottom, and at so high a charge, (0/−2) may not lie in the gap at all, given the error of the correction for the cell's size.", "HSE06 often makes so wide a gap too narrow, by a few tenths of an eV or, in the widest, by over 2 eV, so levels may lie further from one edge or both than is given, and one just inside the true gap may be missed."], "on_the_method": {"known_error": "This sort of defect wasn't checked systematically, but donors' levels deeper than 0.1 eV were 0.3 eV from measured ones on average, and anion vacancies' 0.5 eV."}}, "run_times": {"this_property": ["Our DFT code, r²SCAN single point (10 atoms, 49 k-points): 9 s on 4 vCPUs (AMD EPYC).", "Our DFT code, HSE06 single point with band energies (10 atoms, 49 k-points, bands at 3 k-points): 67 s on 16 vCPUs (AMD EPYC).", "Our DFT code, r²SCAN single point with band energies (10 atoms, 144 k-points, bands at 4 k-points): 11 s on 4 vCPUs (AMD EPYC).", "Our DFT code, r²SCAN DFPT Γ-point phonons, permittivity and Born charges with their ground state (10 atoms, 81 k-points, further k-points of its own for the field's response): 34 s on 16 vCPUs (AMD EPYC).", "pydefect, finite-size charge corrections, 27 runs: 2 to 8 s each on 4 vCPUs, summing to 83 s.", "Its runs, timed or not, include those on the perfect crystal, and the semilocal search for the defect's structures."]}}